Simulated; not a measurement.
{"formula": "Tl2MnBr3F", "space_group": "Immm", "property": "electric field gradients and quadrupole couplings", "method": {"name": "r²SCAN+U+rVV10 (U = 1.7 eV on Mn)", "program": "dft", "known_error": "In our tests on 74 crystals, none a known magnet or with a U, 83 quadrupole couplings lay typically 10% from the measured ones, but small ones can be far off, and in four salts with nearly degenerate d orbitals Fe's Mössbauer splittings were mostly 1.6 to 3 times too large."}, "notes": ["The gradients are for atoms at rest. Vzz is the tensor's principal value of largest size. A coupling is the size of eQVzz/h, for the isotope's tabulated quadrupole moment Q (Stone, IAEA, INDC(NDS)-0833, 2021). A site's number counts its element's sites in the structure's order.", "Spin–orbit coupling is left out, which can move the gradients at and beside Tl. In our tests it moved some heavy elements' by next to nothing, and Bi's in Bi₂Se₃ by over half.", "We haven't compared a gradient at Tl with measurement, so the known error doesn't cover it.", "The gradients are those of the magnetic state, whose order, uneven filling of the orbitals or slight distortion can give a site a gradient or an asymmetry that the structure's symmetry forbids. Where it makes a site's atoms differ, the largest is given. An NQR line leaves out the hyperfine field of that order, which would split it.", "The remaining notes are on the crystal's structure and ground state.", "In our tests on five chlorides and bromides, the gap in r²SCAN with a U was up to 1.5 eV too narrow. We have tested no fluoride, whose gap may be several eV too narrow.", "With spin–orbit coupling a gap in r²SCAN+U+rVV10 is usually too narrow, so it needn't be nearer the real one than the gap without.", "r²SCAN+U+rVV10 can choose the wrong magnetic order, or give one to a crystal that really has none."], "structure": {"cell": {"a": 4.062, "b": 5.399, "c": 17.322}, "sites": [["Tl", "4i", 0, 0, 0.3492], ["Mn", "2a", 0, 0, 0], ["Br", "2d", 0.5, 0, 0.5], ["Br", "4i", 0, 0, 0.1587], ["F", "2b", 0, 0.5, 0.5]], "relaxed_in": "r²SCAN+U+rVV10 (U = 1.7 eV on Mn)", "starting_structure": "a calculated one from the Alexandria database"}, "values": {"sites": {"Tl": {"Vzz_1e21_V_per_m2": 2.33, "asymmetry": 0.41}, "Mn": {"Vzz_1e21_V_per_m2": -6.78, "asymmetry": 0.13, "isotope": "55Mn", "quadrupole_coupling_size_MHz": 54.1, "highest_NQR_line_MHz": 16.2}, "Br1": {"Vzz_1e21_V_per_m2": 11.3, "asymmetry": 0.69, "Vzz_axis": "along b (towards a neighbouring Mn)", "isotope": "79Br", "quadrupole_coupling_size_MHz": 84.1, "highest_NQR_line_MHz": 45.3}, "Br2": {"Vzz_1e21_V_per_m2": -8.57, "asymmetry": 0.71, "Vzz_axis": "along a", "isotope": "79Br", "quadrupole_coupling_size_MHz": 64.0, "highest_NQR_line_MHz": 34.6}, "F": {"Vzz_1e21_V_per_m2": 9.03, "asymmetry": 0.04}}}, "ground_state": {"method": "r²SCAN+U+rVV10", "program": "dft", "energy_above_hull_meV_per_atom": 28, "magnetic_order": "antiferromagnetic"}, "notes_on_the_results": {"notes": ["By Löwdin's projections, Br1's p orbital along the axis of Vzz holds 1.82 electrons, and the two across it 1.82 each on average; Br2's p orbital along the axis of Vzz holds 1.85 electrons, and the two across it 1.79 each on average. These counts move charge from anions to cations, so they compare only between sites with like neighbours, and to about 0.03 electron. In our tests an imbalance of under 0.2 electron followed the gradient poorly."]}, "run_times": {"this_property": ["r²SCAN+U+rVV10 single point with electric field gradients (14 atoms, 144 k-points, spin-polarised): 55 s on 16 vCPUs (Intel Xeon).", "r²SCAN+U+rVV10 single point (14 atoms, 144 k-points, spin-polarised): 48 s on 16 vCPUs (Intel Xeon).", "Together these used 27 vCPU-minutes."]}}